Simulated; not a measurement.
{"formula": "Mg2IrB6", "space_group": "Pbam", "property": "relaxed structure and formation energy", "method": {"name": "r²SCAN", "program": "dft", "known_error": "On alloys and other crystals with few anions or none in our tests, it missed measured formation enthalpies by 0.05 eV per atom and volumes by 1.5% on average. Its competing phases and elements may have used any of our builds. Put on one zero, their energies agreed within 0.13 meV per atom in nine of ten, but about one magnetic run in fifty ended in another state."}, "notes": ["A learned potential took the relaxation's first steps, and DFT finished it. No distortion of lower symmetry was looked for, except any that an order of spins or orbitals brings, so the crystal may be unstable against one.", "The values with spin–orbit coupling rest on a further run, with no atom moved. All the others leave it out.", "The hull is built from a list of measured and predicted phases of these elements, in the same method. Most of those were relaxed by a learned potential and then loosely by DFT, which in a few left the potential's cell as it was.", "In our tests the cohesive energies of 22 transition metals missed by 0.4 eV per atom on average, and a compound carries its elements' errors in proportion.", "The states at the Fermi level are averaged over about 0.1 eV.", "A label such as Mg1 counts that element's sites, in the structure's order.", "The formation energy is relative to hcp Mg, fcc Ir and α-rhombohedral B.", "Our list of phases has no other structure of this formula, so none was compared."], "values": {"formation_energy_eV_per_atom": -0.318, "energy_above_hull_meV_per_atom": 0, "cohesive_energy_eV_per_atom": 5.62, "band_gap_eV": 0.0, "states_at_fermi_level_per_eV_per_atom": 0.04, "unenhanced_sommerfeld_coefficient_mJ_per_K2_per_mol_of_atoms": 0.1, "density_g_per_cm3": 6.02, "volume_Å3_per_atom": 9.37, "magnetic_order": "none", "formation_energy_with_spin_orbit_eV_per_atom": -0.317, "band_gap_with_spin_orbit_eV": 0.0, "states_at_fermi_level_with_spin_orbit_per_eV_per_atom": 0.04, "dimensions_of_bonding": 3, "is_polar": false, "nearest_neighbours_Å": {"B–B": 1.71, "Ir–B": 2.26, "Mg–B": 2.44}, "neighbours": {"Mg1": "12 B at 2.44 to 2.50 Å, 2 Ir at 2.74 Å and 1 Mg at 2.98 Å", "Mg2": "14 B at 2.61 to 2.76 Å and 3 Ir (1 at 2.97, 1 at 2.99 and 1 at 3.05 Å)", "Ir": "10 B at 2.26 to 2.31 Å and 5 Mg at 2.74 to 3.05 Å", "B1, B2, B4 and B5": "3 B at 1.71 to 1.80 Å, 2 Ir at 2.26 to 2.31 Å and 4 Mg at 2.45 to 2.68 Å", "B3": "3 B (1 at 1.73, 1 at 1.76 and 1 at 1.77 Å) and 6 Mg (4 at 2.44 and 2 at 2.76 Å)", "B6": "3 B (1 at 1.77, 1 at 1.78 and 1 at 1.80 Å), 2 Ir at 2.29 Å and 4 Mg (2 at 2.46 and 2 at 2.61 Å)"}, "shortest_distances_of_other_pairs_Å": {"Ir–Ir": 3.45}, "lowest_mixture_of_other_formulas": [{"formula": "MgB4", "space_group": "Pnma", "share_of_atoms": 0.37, "formation_energy_eV_per_atom": -0.174, "structure_is_from": "the Materials Project"}, {"formula": "MgIrB", "space_group": "P6_222", "share_of_atoms": 0.333, "formation_energy_eV_per_atom": -0.501, "structure_is_from": "the Materials Project"}, {"formula": "MgB7", "space_group": "Imma", "share_of_atoms": 0.296, "formation_energy_eV_per_atom": -0.16, "structure_is_from": "the Materials Project"}], "energy_above_that_mixture_meV_per_atom": -39}, "structure": {"cell": {"a": 8.836, "b": 11.073, "c": 3.447}, "sites": [["Mg", "4g", 0.055, 0.1273, 0], ["Mg", "4g", 0.1749, 0.4142, 0], ["Ir", "4g", 0.1417, 0.6809, 0], ["B", "4h", 0.0193, 0.2884, 0.5], ["B", "4h", 0.0553, 0.565, 0.5], ["B", "4h", 0.0926, 0.9749, 0.5], ["B", "4h", 0.1302, 0.8192, 0.5], ["B", "4h", 0.2046, 0.2388, 0.5], ["B", "4h", 0.2446, 0.0793, 0.5]], "relaxed_in": "r²SCAN", "before_relaxation": {"source": "a calculated one from the Open Quantum Materials Database", "space_group": "Pbam", "cell": {"a": 8.846, "b": 11.076, "c": 3.461}, "sites": [["Mg", "4g", 0.0551, 0.1268, 0], ["Mg", "4g", 0.1755, 0.414, 0], ["Ir", "4g", 0.1415, 0.6808, 0], ["B", "4h", 0.0196, 0.2884, 0.5], ["B", "4h", 0.0552, 0.5648, 0.5], ["B", "4h", 0.0928, 0.9748, 0.5], ["B", "4h", 0.13, 0.8194, 0.5], ["B", "4h", 0.2045, 0.2388, 0.5], ["B", "4h", 0.2444, 0.079, 0.5]]}}, "notes_on_the_results": {"notes": ["The relaxed crystal is itself among the listed phases, one from OQMD.", "No moments survive from a start with parallel spins.", "It has no gap, as the valence and conduction bands overlap, by at least 0.54 eV.", "With spin–orbit coupling it has no gap, as the valence and conduction bands overlap by at least 0.61 eV. Without it there is none, as they overlap by at least 0.54 eV. The two overlaps come from different k-points, so a change in them needn't all be the coupling's."]}, "run_times": {"relaxation_and_ground_state": ["The learned potential PET-MAD, first guess at the structure, which DFT may not use (36 atoms): 45 s on 4 vCPUs (AMD EPYC).", "r²SCAN single point (36 atoms, 32 k-points, spin-polarised): 32 s on 4 vCPUs (AMD EPYC).", "r²SCAN single point, 3 runs (36 atoms): from 6 s (96 k-points, light settings) to 17 s (264 k-points) on 16 vCPUs (AMD EPYC), summing to 38 s.", "r²SCAN relaxation (36 atoms, 144 k-points, 6 steps): 22 s on 16 vCPUs (AMD EPYC).", "r²SCAN single point with band energies, 4 runs (36 atoms, 144 k-points): from 11 s (bands at 15 k-points) to 41 s (bands at 426 k-points) on 16 vCPUs (AMD EPYC), summing to 90 s.", "r²SCAN single point with density of states (36 atoms, 72 k-points, 576-point k-mesh for the density of states): 18 s on 16 vCPUs (AMD EPYC).", "r²SCAN+SOC single point with density of states (36 atoms, 72 k-points, 576-point k-mesh for the density of states): 78 s on 16 vCPUs (AMD EPYC).", "r²SCAN+SOC single point with band energies (36 atoms, 72 k-points, bands at 14 k-points): 31 s on 16 vCPUs (AMD EPYC).", "Together these used 79 vCPU-minutes."]}}